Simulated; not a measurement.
{"formula": "Ag7Te2Se2", "space_group": "Cm", "property": "relaxed structure and formation energy", "method": {"name": "r²SCAN", "program": "dft", "known_error": "On compounds other than oxides and halides in our tests, it missed measured formation enthalpies by 0.06 eV per atom and volumes by 1.6% on average. Its competing phases and elements may have used any of our builds. Put on one zero, their energies agreed within 0.13 meV per atom in nine of ten, but about one magnetic run in fifty ended in another state."}, "notes": ["A learned potential took the relaxation's first steps, and DFT finished it. No distortion of lower symmetry was looked for, except any that an order of spins or orbitals brings, so the crystal may be unstable against one.", "The values with spin–orbit coupling rest on a further run, with no atom moved. All the others leave it out.", "The hull is built from a list of measured and predicted phases of these elements, in the same method. Most of those were relaxed by a learned potential and then loosely by DFT, which in a few left the potential's cell as it was.", "In our tests the cohesive energies of 22 transition metals missed by 0.4 eV per atom on average, and a compound carries its elements' errors in proportion.", "The states at the Fermi level are averaged over about 0.1 eV.", "A label such as Ag1 counts that element's sites, in the structure's order.", "The formation energy is relative to fcc Ag, trigonal Te and trigonal Se.", "Our list of phases has no other structure of this formula, so none was compared."], "values": {"formation_energy_eV_per_atom": -0.076, "energy_above_hull_meV_per_atom": 38, "cohesive_energy_eV_per_atom": 2.77, "band_gap_eV": 0.0, "states_at_fermi_level_per_eV_per_atom": 0.44, "unenhanced_sommerfeld_coefficient_mJ_per_K2_per_mol_of_atoms": 1.04, "density_g_per_cm3": 7.31, "volume_Å3_per_atom": 24.13, "magnetic_order": "none", "formation_energy_with_spin_orbit_eV_per_atom": -0.073, "band_gap_with_spin_orbit_eV": 0.0, "states_at_fermi_level_with_spin_orbit_per_eV_per_atom": 0.43, "dimensions_of_bonding": 3, "is_polar": true, "nearest_neighbours_Å": {"Ag–Se": 2.61, "Ag–Te": 2.76}, "neighbours": {"Ag1": "2 Se at 2.61 and 2.68 Å, 5 Ag (2 at 2.85, 1 at 2.91 and 2 at 3.13 Å) and 2 Te at 3.40 Å", "Ag2": "1 Se at 2.64 Å, 2 Te at 2.76 Å and 4 Ag (1 at 2.91, 2 at 2.99 and 1 at 3.12 Å)", "Ag3": "2 Se at 2.63 and 3.01 Å, 2 Te at 2.85 Å and 3 Ag (2 at 3.03 and 1 at 3.12 Å) [AgSe₂Te₂, with angles of 89, 94, 96 and 133°]", "Ag4": "2 Se at 2.61 and 2.67 Å, 2 Te at 2.77 and 3.01 Å and 3 Ag (1 at 2.85, 1 at 3.11 and 1 at 3.35 Å) [AgSe₂Te₂, with angles of 91 to 129°]", "Ag5": "1 Se at 2.63 Å, 2 Te at 2.77 and 3.08 Å and 6 Ag at 2.99 to 3.35 Å", "Te": "7 Ag at 2.76 to 3.40 Å", "Se1": "5 Ag (3 at 2.61, 1 at 2.63 and 1 at 2.64 Å)", "Se2": "6 Ag (5 at 2.63 to 2.68 and 1 at 3.01 Å)"}, "lowest_mixture_of_other_formulas": [{"formula": "Ag2Se", "space_group": "P2_12_12_1", "share_of_atoms": 0.545, "formation_energy_eV_per_atom": -0.132, "structure_is_from": "the Materials Project"}, {"formula": "Ag2Te", "space_group": "P2_1/c", "share_of_atoms": 0.409, "formation_energy_eV_per_atom": -0.103, "structure_is_from": "our own calculations"}, {"formula": "Te", "share_of_atoms": 0.045}], "energy_above_that_mixture_meV_per_atom": 38}, "structure": {"cell": {"a": 9.354, "b": 8.956, "c": 6.345, "beta": 93.26}, "sites": [["Ag", "2a", 0, 0, 0], ["Ag", "2a", 0.1104, 0, 0.5808], ["Ag", "2a", 0.4443, 0, 0.6213], ["Ag", "4b", 0.3156, 0.2617, 0.1086], ["Ag", "4b", 0.3442, 0.3216, 0.6298], ["Te", "4b", 0.0593, 0.2677, 0.3753], ["Se", "2a", 0.2727, 0, 0.9344], ["Se", "2a", 0.719, 0, 0.8921]], "relaxed_in": "r²SCAN", "before_relaxation": {"source": "a calculated one from the Alexandria database", "space_group": "Cm", "cell": {"a": 9.325, "b": 8.878, "c": 6.601, "beta": 93.22}, "sites": [["Ag", "2a", 0, 0, 0], ["Ag", "2a", 0.116, 0, 0.5983], ["Ag", "2a", 0.4457, 0, 0.6357], ["Ag", "4b", 0.3109, 0.2638, 0.1296], ["Ag", "4b", 0.3395, 0.3214, 0.6392], ["Te", "4b", 0.0571, 0.2672, 0.3894], ["Se", "2a", 0.2753, 0, 0.9474], ["Se", "2a", 0.7177, 0, 0.9028]]}}, "notes_on_the_results": {"notes": ["Through its 2 Te and 1 to 2 Se, each Ag shares edges with 1 to 5 Ag, and corners with 11 to 17 Ag (Ag–Se/Te–Ag 65 to 173°).", "No lower state came from starting with parallel or opposed spins."]}, "run_times": {"relaxation_and_ground_state": ["The learned potential PET-MAD, first guess at the structure, which DFT may not use (11 atoms): 14 s on 4 vCPUs (Intel Xeon).", "r²SCAN single point, 9 runs: from 7 s (11 atoms, 32 k-points, spin-polarised) to 88 s (22 atoms, 4×4×4 k-mesh, spin-polarised, light settings) on 16 vCPUs, summing to 4.7 min.", "r²SCAN single point, 2 runs (11 atoms, 128 k-points, light settings): 16 s and 32 s (spin-polarised) on 4 vCPUs (AMD EPYC).", "r²SCAN relaxation (11 atoms, 144 k-points, 8 steps): 78 s on 4 vCPUs (Intel Xeon 6975P-C).", "r²SCAN single point with band energies (11 atoms, 180 k-points, bands at 242 k-points): 33 s on 16 vCPUs (Intel Xeon).", "r²SCAN single point with density of states (11 atoms, 80 k-points, 640-point k-mesh for the density of states): 2.9 min on 4 vCPUs (AMD EPYC 7R43).", "r²SCAN+SOC single point with density of states (11 atoms, 80 k-points, 640-point k-mesh for the density of states): 1.7 min on 16 vCPUs (Intel Xeon).", "Together these used 2.2 vCPU-hours."]}}